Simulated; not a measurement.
{"formula": "CuI", "space_group": "F-43m", "property": "the electronic and static permittivities, Born charges and optical vibrations at Γ", "method": {"name": "the dielectric response, starting from the crystal as relaxed in HSE06+D3", "program": "our DFT code", "run_in": "HSE06+D3", "as_run": ["Our DFT code calculated the response to a field and the vibrations at Γ by perturbation theory in HSE06+D3, for the relaxed crystal."], "by_quantity": ["birefringence: HSE06+D3, of the electrons alone, at long wavelengths; in size", "refractive index: HSE06+D3, of the electrons alone, at long wavelengths"], "in_general": "Perturbation theory gives the electronic permittivity and, except in most magnets, the Born charges. Where it can't take the ground state's functional, another stands in. Harmonic vibrations give the ions' part. Against measurements, r²SCAN's electronic permittivity was typically 5% off (HSE06's 2%), at worst 31% high or 66% low, and the top frequency 3%. Across 120 crystals, r²SCAN's static permittivity was typically 4% off below 20, and 21% above. Our DFT code gives the electrons' response and force constants. A repeat uses VASP. Our own scripts take slopes where runs give only forces or Berry phases, impose symmetry and sum rules, find the modes, and apply Gonze and Lee's formulas."}, "notes": ["Our DFT code calculated the response to a field and the vibrations at Γ by perturbation theory in HSE06+D3, for the relaxed crystal."], "structure": {"cell": {"a": 5.965}, "sites": [["Cu", "4a", 0, 0, 0], ["I", "4c", 0.25, 0.25, 0.25]], "relaxed_in": "HSE06+D3", "starting_structure": "a measured one from the Crystallography Open Database"}, "values": {"electronic_permittivity": 5.14, "static_permittivity": 6.2, "refractive_index": 2.266, "birefringence": 0, "lowest_optical_vibration_at_Γ_in_cm⁻¹": 146, "highest_vibration_at_Γ_without_the_longitudinal_shift_in_cm⁻¹": 146, "highest_vibration_at_Γ_with_the_longitudinal_shift_in_cm⁻¹": 160}, "notes_on_the_results": {"notes": ["Electronic permittivity ε∞, with the ions held: 5.14. Well below the gap and above the vibrations, the mean gives a refractive index of 2.266.", "Born charges in e, as means over directions: Cu +1.00, I −1.00.", "Static permittivity, with the ions free and the cell held: 6.17. The ions' part comes from the vibration at 146 cm⁻¹, whose kinetic energy is 67% Cu and 33% I.", "Optical vibrations at Γ, without the longitudinal shift, in cm⁻¹: 146* (×3). Those marked * are infrared-active. With the field that a long polar wave brings, the highest frequency in any direction is 160 cm⁻¹."]}, "run_times": {"this_calculation": ["Our DFT code, HSE06+D3 DFPT Γ-point phonons with their ground state (2 atoms, 7×7×7 k-mesh): 71 s on 16 vCPUs (Intel Xeon).", "Our DFT code, HSE06 single point (2 atoms, 5×5×5 k-mesh): 5 s on 16 vCPUs (Intel Xeon).", "Our DFT code, HSE06 DFPT permittivity and Born charges with their ground state (2 atoms, 5×5×5 k-mesh, 6×6×6 k-mesh for the field's response in a reduced basis, 3×3×3 k-mesh for the exact exchange in that response): 34 s on 16 vCPUs (Intel Xeon).", "Together these used 29 vCPU-minutes."]}}